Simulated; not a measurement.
{"formula": "SbTe5", "space_group": "P2/m", "property": "electric field gradients and quadrupole couplings", "method": {"name": "r²SCAN+rVV10", "program": "dft", "known_error": "In our tests on 74 crystals, 83 quadrupole couplings of various elements lay typically 10% from the measured ones, and within 25% four times in five, though small ones can be far off."}, "notes": ["The gradients are for atoms at rest. Vzz is the tensor's principal value of largest size. A coupling is the size of eQVzz/h, for the isotope's tabulated quadrupole moment Q (Stone, IAEA, INDC(NDS)-0833, 2021). A site's number counts its element's sites in the structure's order.", "Spin–orbit coupling is left out, which can move the gradients at and beside Sb and Te. In our tests it moved some heavy elements' by next to nothing, and Bi's in Bi₂Se₃ by over half."], "caution": "Some of these results are doubtful; see the notes after them.", "structure": {"cell": {"a": 6.067, "b": 4.423, "c": 7.123, "beta": 95.94}, "sites": [["Sb", "1a", 0, 0, 0], ["Te", "1f", 0, 0.5, 0.5], ["Te", "2m", 0.3078, 0, 0.6839], ["Te", "2n", 0.3032, 0.5, 0.1796]], "relaxed_in": "r²SCAN+rVV10", "starting_structure": "a calculated one from the Alexandria database"}, "values": {"sites": {"Sb": {"Vzz_1e21_V_per_m2": 6.95, "asymmetry": 0.58, "Vzz_axis": "at 21° to its shortest bond (to Te)", "isotope": "121Sb", "quadrupole_coupling_size_MHz": 91.3, "highest_NQR_line_MHz": 25.9}, "Te1": {"Vzz_1e21_V_per_m2": 14.5, "asymmetry": 0.33}, "Te2": {"Vzz_1e21_V_per_m2": -27.4, "asymmetry": 0.05}, "Te3": {"Vzz_1e21_V_per_m2": -14.4, "asymmetry": 0.27}}}, "ground_state": {"method": "r²SCAN+rVV10", "program": "dft", "energy_above_hull_meV_per_atom": 67, "magnetic_order": "none"}, "notes_on_the_results": {"notes": ["By Löwdin's projections, Sb's p orbital along the axis of Vzz holds 0.92 electrons, and the two across it 0.98 each on average. These counts move charge from anions to cations, so they compare only between sites with like neighbours, and to about 0.03 electron. In our tests an imbalance of under 0.2 electron followed the gradient poorly.", "At Te1, Te2 and Te3, a coarser mesh of k-points may change the gradient by up to a quarter, or by 0.04 × 10²¹ V/m² where it is small."]}, "run_times": {"this_property": ["r²SCAN+rVV10 single point with electric field gradients, 2 runs (6 atoms): 13 s (990 k-points) and 25 s (2,100 k-points) on 16 vCPUs (AMD EPYC).", "r²SCAN+rVV10 single point (6 atoms, 480 k-points): 12 s on 16 vCPUs (AMD EPYC).", "Together these used 13 vCPU-minutes."]}}